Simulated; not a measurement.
{"formula": "La2Y3Co2", "space_group": "C2/m", "property": "relaxed structure and formation energy", "method": {"name": "r²SCAN", "program": "dft", "known_error": "On alloys and other crystals with few anions or none in our tests, it missed measured formation enthalpies by 0.05 eV per atom and volumes by 1.5% on average. Its competing phases and elements may have used any of our builds. Put on one zero, their energies agreed within 0.13 meV per atom in nine of ten, but about one magnetic run in fifty ended in another state."}, "notes": ["A learned potential took the relaxation's first steps, and DFT finished it. No distortion of lower symmetry was looked for, except any that an order of spins or orbitals brings, so the crystal may be unstable against one.", "The hull is built from a list of measured and predicted phases of these elements, in the same method. Most of those were relaxed by a learned potential and then loosely by DFT, which in a few left the potential's cell as it was.", "In our tests the cohesive energies of 22 transition metals missed by 0.4 eV per atom on average, and a compound carries its elements' errors in proportion.", "The states at the Fermi level are averaged over about 0.1 eV.", "A label such as Y1 counts that element's sites, in the structure's order.", "The formation energy is relative to double hcp La, hcp Y (ferromagnetic in r²SCAN, unlike the real metal; the moments lower that metal by about 40 meV per Y atom) and ferromagnetic fcc Co (lower in r²SCAN than its usual form).", "Our list of phases has no other structure of this formula, so none was compared.", "r²SCAN puts the magnetic metals Cr, Fe and Co too low in energy beside many of their compounds, so one that has been made can seem unstable, most of all where that element is among its competing phases. In our tests, the formation energies of CoSb, Co₂P, Zr₂Co, HfCo₂, FeGe, FeSi and Cr₃Si lay about 0.1 to 0.2 eV per atom above measured ones, but those of Pt's alloys with Cr or Fe (CrPt₃, FePt, FePt₃ and Fe₃Pt) lay about as far below."], "caution": "Some of these results are doubtful; see the notes after them.", "values": {"formation_energy_eV_per_atom": 0.007, "energy_above_hull_meV_per_atom": 75, "cohesive_energy_eV_per_atom": 4.23, "band_gap_eV": 0.0, "states_at_fermi_level_per_eV_per_atom": 0.86, "unenhanced_sommerfeld_coefficient_mJ_per_K2_per_mol_of_atoms": 2.03, "density_g_per_cm3": 5.43, "volume_Å3_per_atom": 28.95, "magnetic_order": "ferromagnetic", "kind_of_order_is_decided_in_this_method": false, "net_moment_μB_per_formula_unit": 0.43, "dimensions_of_bonding": 3, "is_polar": false, "nearest_neighbours_Å": {"La–Co": 2.29, "Y–Co": 2.77}, "neighbours": {"La": "1 Co at 2.29 Å, 7 Y at 3.78 to 3.96 Å and 5 La (1 at 3.79, 2 at 3.97 and 2 at 4.00 Å)", "Y1": "4 Co at 2.77 Å, 4 La at 3.78 Å and 6 Y (4 at 3.78 and 2 at 3.81 Å)", "Y2": "3 Co (1 at 2.77 and 2 at 2.79 Å), 5 Y (2 at 3.60, 2 at 3.78 and 1 at 3.81 Å) and 2 La at 3.82 Å", "Co": "1 La at 2.29 Å and 5 Y (3 at 2.77 and 2 at 2.79 Å)"}, "shortest_distances_of_other_pairs_Å": {"Co–Co": 3.83}, "lowest_mixture_of_other_formulas": [{"formula": "YCo", "space_group": "R-3m", "share_of_atoms": 0.429, "formation_energy_eV_per_atom": -0.116, "structure_is_from": "the Materials Project"}, {"formula": "La4Co", "space_group": "I4_1/amd", "share_of_atoms": 0.357, "formation_energy_eV_per_atom": -0.05, "structure_is_from": "Alexandria"}, {"formula": "Y", "share_of_atoms": 0.214}], "energy_above_that_mixture_meV_per_atom": 75}, "structure": {"cell": {"a": 12.775, "b": 4.001, "c": 9.302, "beta": 121.52}, "sites": [["La", "4i", 0.4074, 0, 0.6058], ["Y", "2a", 0, 0, 0], ["Y", "4i", 0.206, 0, 0.8161], ["Co", "4i", 0.4216, 0, 0.1281]], "relaxed_in": "r²SCAN", "before_relaxation": {"source": "a calculated one from the Alexandria database", "space_group": "C2/m", "cell": {"a": 12.809, "b": 3.95, "c": 9.265, "beta": 120.94}, "sites": [["La", "4i", 0.4019, 0, 0.5992], ["Y", "2a", 0, 0, 0], ["Y", "4i", 0.2054, 0, 0.8132], ["Co", "4i", 0.4168, 0, 0.125]]}}, "notes_on_the_results": {"notes": ["The magnetic order is undecided, since the lowest states are too close to rank with confidence. DFT often gives a metal weak moments that the real one lacks, so this one's may not be real."]}, "run_times": {"relaxation_and_ground_state": ["The learned potential PET-OMat, first guess at the structure, which DFT may not use (7 atoms): 14 s on 4 vCPUs (AMD EPYC).", "r²SCAN single point, 2 runs (7 atoms): 16 s (240 k-points, light settings) and 22 s (48 k-points, spin-polarised) on 4 vCPUs (AMD EPYC).", "r²SCAN single point, 10 runs (7 atoms): from 12 s (432 k-points) to 31 s (240 k-points, spin-polarised, light settings) on 16 vCPUs (AMD EPYC), summing to 2.9 min.", "r²SCAN relaxation, 3 runs (7 atoms): from 19 s (432 k-points, 4 steps) to 38 s (200 k-points, spin-polarised, 6 steps) on 16 vCPUs (AMD EPYC), summing to 84 s.", "r²SCAN single point with band energies (7 atoms, 432 k-points, bands at 315 k-points, spin-polarised): 37 s on 16 vCPUs (AMD EPYC).", "Together these used 82 vCPU-minutes."]}}